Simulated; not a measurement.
{"reaction": "Ti(OMe)4(C2H4) → Ti(OMe)4 + C2H4", "what": "Loss of C2H4 from (ethylene)tetramethoxotitanium as a neutral molecule, in the gas", "ligands": {"OMe": "methoxo", "C2H4": "ethylene"}, "about": "Each species is calculated as one uncharged molecule in vacuum, in its lowest form found, whatever its form in a real solid, liquid or vapour. Molecules are chosen to fill series, and some have never been made.", "series": ["Loss of C2H4 from M(OMe)4(C2H4) as a neutral molecule, in the gas", "Loss of L from Ti(OMe)4L as a neutral molecule, in the gas", "Loss of C2H4 from Ti(C2H4)Z4 as a neutral molecule, in the gas"], "method": {"program": "The DFT code, in Gaussian basis sets, with all electrons and scalar relativity (X2C).", "structures": "Shapes, conformers and spins were searched with the learned potential OrbMol-v2. The lowest few of each spin were then relaxed in PBE0-D3(BJ), which also gave the harmonic vibrations. That used x2c-TZVPPall on C and H, and the energies' basis on other atoms.", "energies": "Single points on those structures, each with a search for lower electronic states, in x2c-TZVPPall (quadruple zeta from K on) with added diffuse functions, and with no counterpoise correction. Open shells are unrestricted, and so is a singlet where that lowers it. Each species has the spin that is lowest in ωB97M-V, which is the main method. ωB97M(2) is a double hybrid.", "CCSD(T)": "On restricted Hartree–Fock orbitals, in x2c-TZVPPall, plus MP2's change on going to x2c-QZVPPall with added diffuse functions. Hf to Hg instead have cc-pwCVTZ-PP and cc-pwCVQZ-PP, with core potentials. The valence is correlated, with any shells just under it, and the rest is frozen. It isn't extrapolated to a complete basis.", "thermal_terms": "An ideal gas at 1 bar, of rigid rotors with PBE0-D3(BJ)'s unscaled harmonic vibrations. The entropy of modes under about 100 cm⁻¹ is damped by Grimme's formula. Only one conformer counts, so entropies and free energies of floppy molecules are rough. All the methods share these terms, and the spin–orbit shift.", "charges_and_bond_orders": "Intrinsic charges and spin populations come from the DFT code's own form of intrinsic atomic orbitals, and bond orders are Wiberg–Mayer indices in similar orbitals.", "spin_orbit_coupling": "Only degenerate radicals' first-order lowering is counted, from their PBE0 orbitals, or for a free atom from the DFT code's built-in PBE atom."}, "check_against_measurements": "This reaction counts as unchecked, as the check had too few cases like it. On 25 measured binding enthalpies of neutral ligands (mostly CO on transition metals, and amines and ethers on group 13), ωB97M-V is off by a mean of 13 kJ/mol (12%), and misses the marks that were set beforehand.", "check_of_the_search": "Of 139 random reactions that were searched again, with 2.5 times the effort and other random starts, 0 of 263 species and 2 of 32 saddles came out over 4 kJ/mol lower. The largest fall in a barrier was 41 kJ/mol (13%). The reaction enthalpies moved by a mean of 0.1 kJ/mol (0.04%). That leaves out 1 whose repeat hadn't ended.", "products_less_reactants": {"enthalpy_at_298_K_kJ_per_mol": {"ωB97M-V": 9.3, "PBE0-D3(BJ)": 10.6, "r²SCAN-D4": 8.9, "ωB97M(2)": 9.1, "CCSD(T)": 11.5}, "agreement": "The 5 values agree on its sign. They span 3 kJ/mol, or 28% of ωB97M-V's.", "its_parts_kJ_per_mol": {"ωB97M-V electronic energy": 14.7, "spin–orbit shift": 0.0, "PBE0-D3(BJ) zero-point energy": -2.7, "heating to 298 K": -2.6}, "PBE0-D3(BJ)_entropy_at_298_K_J_per_mol_K": 110, "ωB97M-V_Gibbs_energy_at_1_bar_kJ_per_mol": {"298 K": -23, "500 K": -49, "700 K": -75}, "D3(BJ)_dispersion's_part_of_PBE0's_value_kJ_per_mol": 12.3}, "the_broken_bond_in_PBE0-D3(BJ)": {"ligand": "C2H4", "binds": "not bonded to the centre", "distances_Å": {"Ti–C": [3.994, 4.063]}, "sum_of_those_bonds'_orders": 0.0, "ligand's_intrinsic_charge_e": -0.01, "ligand's_Bader_charge_e": 0.0, "electronic_energy_to_part_the_unrelaxed_fragments_kJ_per_mol": 17, "their_relaxation_afterwards_kJ_per_mol": {"the rest": -1, "the ligand": 0}}, "ceilings_on_the_rate": {"method": "A rough ceiling, as no path was searched: the equilibrium constant, times the rate at which the two products would rejoin if every collision of hard spheres 5 Å across did so, and at most kT/h. A barrier to rejoining, a change of spin or the need to line up makes the real rate lower, perhaps by powers of ten. It's the forward rate alone, in the high-pressure limit, so a small molecule at a reactor's pressure can be far slower, and a surface far faster. The rates aren't checked against measurements, and an error of 10 kJ/mol changes one 8-fold at 300 °C. The methods share their entropies, whose error can be tenfold too, and isn't in the spread.", "200 °C": "In every method it's at the cap that kT/h sets, 10^13.0 per s, so the energies don't limit it.", "300 °C": "In every method it's at the cap that kT/h sets, 10^13.1 per s, so the energies don't limit it.", "400 °C": "In every method it's at the cap that kT/h sets, 10^13.1 per s, so the energies don't limit it."}, "species": [{"species": "Ti(OMe)4(C2H4)", "name": "(ethylene)tetramethoxotitanium", "formula": "C6H16O4Ti", "spin": "singlet", "starts_relaxed": {"by the learned potential": 56, "by DFT, until clearly higher": 5}, "in_PBE0-D3(BJ)": {"bonds_to_the_centre": [{"ligand": "OMe", "count": 3, "distances_Å": {"Ti–O": 1.789}, "bond_order": 0.97, "relaxed_force_constant_N_per_m": 350, "ligand's_intrinsic_charge_e": -0.37}, {"ligand": "OMe", "count": 1, "distances_Å": {"Ti–O": 1.8}, "bond_order": 0.93, "relaxed_force_constant_N_per_m": 323, "ligand's_intrinsic_charge_e": -0.39}, {"ligand": "C2H4", "count": 1, "binds": "not bonded to the centre", "distances_Å": {"Ti–C": [3.994, 4.063]}, "sum_of_those_bonds'_orders": 0.0, "ligand's_intrinsic_charge_e": -0.01}], "angles_degrees": {"O–Ti–O": [108, 109, 110, 111]}, "centre's_charge_e": {"intrinsic": 1.5, "Bader": 2.32}, "dipole_moment_D": 1.26, "highest_filled_level_eV": -7.53, "orbital_gap_eV": 6.83, "zero_point_energy_kJ_per_mol": 573.6, "entropy_at_298_K_J_per_mol_K": 631, "strongest_harmonic_infrared_bands_[cm⁻¹,km/mol]": [[638, 395], [645, 167], [1165, 472], [1192, 1188], [3007, 337]], "atoms_Å": "Ti 0.000 0.000 0.000; C 1.855 2.311 0.672; O 0.801 1.405 0.766; H 2.428 2.318 1.604; H 2.530 2.050 -0.149; H 1.471 3.321 0.499; C 0.964 -0.878 -2.760; O 0.965 -0.484 -1.427; H 1.155 -1.953 -2.840; H 1.751 -0.349 -3.307; H 0.003 -0.659 -3.238; C 0.577 -1.824 2.342; O -0.069 -1.328 1.213; H -0.157 -2.240 3.039; H 1.279 -2.618 2.067; H 1.131 -1.037 2.865; C -2.785 1.227 -0.423; O -1.658 0.416 -0.509; H -3.184 1.417 -1.424; H -3.560 0.740 0.176; H -2.546 2.187 0.047; C -2.559 0.098 3.154; C -1.800 1.161 3.372; H -3.493 -0.050 3.684; H -2.271 -0.661 2.435; H -2.084 1.924 4.087; H -0.867 1.313 2.839"}}, {"species": "Ti(OMe)4", "name": "tetramethoxotitanium", "formula": "C4H12O4Ti", "spin": "singlet", "starts_relaxed": {"by the learned potential": 32, "by DFT, until clearly higher": 2}, "in_PBE0-D3(BJ)": {"bonds_to_the_centre": [{"ligand": "OMe", "count": 4, "distances_Å": {"Ti–O": 1.792}, "bond_order": 0.96, "relaxed_force_constant_N_per_m": 346, "ligand's_intrinsic_charge_e": -0.38}], "angles_degrees": {"O–Ti–O": [109, 110]}, "centre's_charge_e": {"intrinsic": 1.51, "Bader": 2.32}, "dipole_moment_D": 0.08, "highest_filled_level_eV": -7.65, "orbital_gap_eV": 7.07, "zero_point_energy_kJ_per_mol": 436.7, "entropy_at_298_K_J_per_mol_K": 522, "strongest_harmonic_infrared_bands_[cm⁻¹,km/mol]": [[644, 595], [1167, 660], [1192, 1171], [3005, 403], [3076, 275]], "atoms_Å": "Ti 0.000 0.000 0.000; C -1.435 -0.094 2.677; O -1.194 -0.239 1.314; H -0.596 0.398 3.181; H -2.335 0.509 2.838; H -1.592 -1.073 3.140; C 0.354 -2.254 -2.008; O 0.362 -1.560 -0.803; H 1.362 -2.606 -2.247; H 0.006 -1.621 -2.831; H -0.305 -3.126 -1.939; C -1.805 1.880 -1.556; O -0.682 1.138 -1.204; H -2.161 1.580 -2.547; H -1.558 2.946 -1.591; H -2.620 1.736 -0.839; C 2.861 0.397 0.924; O 1.514 0.661 0.696; H 3.149 -0.582 0.526; H 3.071 0.407 1.998; H 3.481 1.162 0.447"}}, {"species": "C2H4", "name": "ethylene", "formula": "C2H4", "smiles": "C=C", "spin": "singlet"}], "notes_on_the_results": {"remarks": ["In the lowest form found, C2H4 is only loosely held, over 1.3 times the sum of the covalent radii from the centre."]}, "run_times": ["search over shapes, conformers and spins, with the learned potential OrbMol-v2, 3 runs (6 to 27 atoms): 14 to 507 s each on 4 vCPUs (AMD EPYC).", "PBE0-D3(BJ) relaxations and vibrations, in the DFT code (27 atoms): 870 s on 16 vCPUs (AMD EPYC).", "single points in four functionals, with PBE0's charges and bond orders, in the DFT code (27 atoms): 167 s on 16 vCPUs (AMD EPYC).", "PBE0-D3(BJ) relaxations and vibrations, in the DFT code (21 atoms): 201 s on 8 vCPUs (AMD EPYC).", "single points in four functionals, with PBE0's charges and bond orders, in the DFT code (21 atoms): 91 s on 8 vCPUs (AMD EPYC).", "PBE0-D3(BJ) relaxations and vibrations, in the DFT code (6 atoms): 10 s on 4 vCPUs (AMD EPYC).", "single points in four functionals, with PBE0's charges and bond orders, in the DFT code (6 atoms): 17 s on 4 vCPUs (AMD EPYC).", "CCSD(T) in a triple-zeta basis, and MP2 in a quadruple-zeta one, in the DFT code (27 atoms): 42 s on one H200.", "CCSD(T) in a triple-zeta basis, and MP2 in a quadruple-zeta one, in the DFT code (21 atoms): 356 s on 32 vCPUs (AMD EPYC).", "CCSD(T) in a triple-zeta basis, and MP2 in a quadruple-zeta one, in the DFT code (6 atoms): 5 s on 4 vCPUs (AMD EPYC).", "PBE0-D3(BJ) single points of the two unrelaxed fragments, in the DFT code (21 atoms): 24 s on 8 vCPUs (AMD EPYC)."]}